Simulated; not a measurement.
{"step": "cyclo[CH(SiI2)CHCHCHCH]* → cyclo[CH(SiI)CHCHCHCH]* + I*", "face": "NiSi₂(111)", "about": "Part of a network of reactions for the thermal atomic layer deposition of NiSi2 on itself. The slab was cut from the crystal at rev-vdW-DF2's lattice (a = 5.437 Å), and is 10.9 Å thick, with its lowest 50% of atoms held and Si outermost. In rev-vdW-DF2 it had the lowest surface energy of 18 endings of 9 low-index faces that aren't polar, each in its smallest cell, at chemical potentials midway between those of the film's equilibria with its two neighbouring solids. In rev-vdW-DF2's tests of this slab with Cl, CO and an adatom, a finer k-mesh than the energies' moved an energy of adsorption by up to 0.02 eV (2.5%), a wider cell (where the site was the same) by 0.009 eV (1.1%), and more held layers by 0.01 eV (1.2%), where the percentages are of those energies' mean size.", "method": "Plane-wave PAW DFT in our DFT code. rev-vdW-DF2 made the structures and vibrations, from starts that learned potentials proposed, and r²SCAN+rVV10, optB88-vdW and RPBE are single points on those structures. optB88-vdW is close kin to rev-vdW-DF2, so their agreement shows little, and RPBE has no dispersion, so it binds large fragments too weakly. A star marks what is adsorbed. Each fragment is alone in its cell on a clean face, where a film that grows is crowded and rough. Energies are electronic, with no zero-point energy unless they say so. The slab is Ni36Si72, with its lowest 54 atoms held, in a cell of 1.15 nm² by 27.5 Å, with a dipole correction. Its k-mesh is 2×2 shifted for structures and 3×3 shifted for energies, which are extrapolated from a Gaussian smearing of 0.2 eV. Each energy had a search for lower electronic states. rev-vdW-DF2's also tested for a magnet, and the other methods have spin only where it found one. Wavenumbers are with the slab held still, so by the reduced mass the stretch of a bond to one of its atoms is too low, by up to about half where that atom is much the lighter. Reactants and products are each at their lowest found, and apart, from runs that aren't among those timed here. Atoms count as bonded within 1.22 times the sum of their covalent radii plus 0.1 Å, and hollows of different stacking aren't told apart.", "search": "The learned potential PET-MAD began 18 scans and 40 guesses with the bonds half made, and refined the lowest, which it also tried at 24 other places. Another learned potential climbed from 32 copies of the lowest tops. DFT tried 1 of the lowest paths, and a lower one may exist. Moves between sites and conformers are taken to be faster than the step. One calculator jumped between all these structures, which is the likely cause of any warning on its trajectory's energy.", "known_errors": ["Against 15 barriers of small molecules on Ru, Rh, Ir and NiAl, derived from measurements (three are those of functionals that match molecular beams, one of them RPBE), the mean absolute error was 0.41 eV (46% of the mean size) in rev-vdW-DF2, 0.50 (55%) in r²SCAN+rVV10, 0.35 (39%) in optB88-vdW and 0.16 (18%) in RPBE. On average rev-vdW-DF2 put the 7 from the gas 0.56 eV (77%) too low, the 5 splittings on the surface 0.29 eV (31%) too low and the 3 recombinations 0.28 eV (22%) too high. In rev-vdW-DF2, 29 differences between them of over 0.2 eV (0.87 on average) were 58% off, and 86% had the right sign. So rev-vdW-DF2 missed our pass mark (0.2 eV and 25%, with differences under 50% off and 85% right in sign). RPBE met it. Trends between faces are barely tested. No measured case had a halogen, a precursor or a large ligand, or was on Mo or a silicide.", "A random 162 steps were searched again on PET-MAD alone, about three times as hard and from another seed. In rev-vdW-DF2 its top was over 0.1 eV lower (about 14% of a typical barrier) in 24, and that much higher in 11. Only 10 of the lower ones were converged saddles that lead to the products, and those were at most 0.5 eV lower.", "As a test of the program alone, VASP made r²SCAN+rVV10 single points on the same structures for 1099 steps of smaller fragments without spin. Its barriers differed from our DFT code's by a mean 0.004 eV (0.6% of their mean size), and by at most 0.03."], "outcome": "The top is a saddle that was converged on DFT's forces, with a negative curvature along its mode. DFT relaxations from its two sides gave the structures before and after it. Those could stop at 0.05 eV/Å, so either may be a shelf and no true minimum.", "top_above_the_reactants_eV": {"rev-vdW-DF2": 0.51, "r²SCAN+rVV10": 0.57, "optB88-vdW": 0.54, "RPBE": 0.57, "range": "0.06 eV, 11% of their mean size (0.06 eV without RPBE)"}, "reaction_energy_eV": {"rev-vdW-DF2": -0.04, "r²SCAN+rVV10": -0.03, "optB88-vdW": 0.01, "RPBE": -0.17, "range": "0.18 eV, of values near zero (0.05 eV without RPBE)", "signs": "too near zero to tell"}, "rates": {"about": "By transition-state theory, at kT/h over the highest in free energy of the top and the two sides, with no tunnelling, diffusion or count of equivalent paths. Where two fragments meet, a constant is per site, and is to be multiplied by both coverages. The adsorbate's atoms vibrate harmonically on a rigid slab, with imaginary modes and those under 50 cm⁻¹ raised to that, which understates the entropy of what is loosely bound.", "°C": [200, 300, 400], "forward": {"rev-vdW-DF2_zero_point_change_to_the_top_eV": -0.02, "rev-vdW-DF2_prefactor_over_the_top_at_300_°C_per_s": "6.3e+12", "log10_rate_constant_per_s": {"rev-vdW-DF2": [7.5, 8.4, 9.1], "r²SCAN+rVV10": [6.9, 7.9, 8.7], "optB88-vdW": [7.2, 8.2, 8.9], "RPBE": [6.9, 8.0, 8.7], "range": [0.6, 0.5, 0.4], "range_without_RPBE": [0.6, 0.5, 0.4]}}, "backward": {"rev-vdW-DF2_zero_point_change_to_the_top_eV": 0.0, "rev-vdW-DF2_prefactor_over_the_top_at_300_°C_per_s": "3.2e+12", "log10_rate_constant_per_s": {"rev-vdW-DF2": [6.6, 7.7, 8.4], "r²SCAN+rVV10": [6.1, 7.2, 8.0], "optB88-vdW": [6.8, 7.8, 8.5], "RPBE": [4.7, 6.1, 7.0], "range": [2.1, 1.7, 1.5], "range_without_RPBE": [0.7, 0.6, 0.5]}}}, "in_rev-vdW-DF2": {"apart": {"cyclo[CH(SiI2)CHCHCHCH]*": "Si to 1 Si; C to 1 Si (×2)", "I*": "I to 1 Si", "cyclo[CH(SiI)CHCHCHCH]*": "Si to 1 Ni and 2 Si; C to 1 Si (×2)"}, "along_the_path": {"before": {"eV_against_the_top_on_the_structures_mesh": -0.51, "parting_Si2–I3_Å": 2.5, "bonded": "Si to 1 Si; C to 1 Si (×2)"}, "top": {"eV_against_the_top_on_the_structures_mesh": 0.0, "parting_Si2–I3_Å": 3.34, "bonded": "Si to 1 Si; I to 1 Si; C to 1 Si (×2)"}, "after": {"eV_against_the_top_on_the_structures_mesh": -0.52, "parting_Si2–I3_Å": 5.0, "bonded": "Si to 1 Ni and 1 Si; I to 1 Si; C to 1 Si (×2)"}}, "at_the_top": {"bonds_to_the_slab_Å": {"Si2–Si(s)": [2.23], "I3–Si(s)": [2.68], "C6–Si(s)": [2.0], "C12–Si(s)": [2.01]}, "own_bonds_Å": {"I1–Si2": 2.46, "Si2–C4": 1.89, "C4–C6": 1.56, "C6–C8": 1.5, "C8–C10": 1.36, "C4–C12": 1.56, "C10–C12": 1.49}, "bader_charge_e": -1.52, "bader_charges_e": {"I1": -0.47, "Si2": 0.96, "I3": -0.39, "C4": -0.67, "C6": -0.52, "C8": -0.05, "C10": -0.05, "C12": -0.51}, "work_function_eV": {"clean": 4.74, "with_it": 4.46}, "largest_move_of_a_slab_atom_Å": 0.22, "wavenumbers_cm-1": "107i 24 34 39 49 79 94 129 170 237 260 339 344 415 458 592 627 733 759 772 905 912 916 961 996 1035 1050 1085 1143 1153 1215 1219 1301 1521 2854 2959 2965 3079 3098", "structure_Å": "I1 0.00 0.00 3.55; Si2 1.33 1.17 1.84; I3 4.49 0.40 2.61; C4 1.55 2.98 2.36; H5 1.58 2.87 3.46; C6 2.81 3.82 2.00; H7 3.69 3.49 2.57; C8 2.32 5.18 2.36; H9 3.00 6.03 2.52; C10 0.97 5.25 2.41; H11 0.38 6.15 2.62; C12 0.35 3.93 2.07; H13 -0.54 3.68 2.66; Si(s) 1.64 0.34 -0.21; Si(s) 5.35 0.41 0.07; Si(s) 3.39 3.74 0.08; Si(s) -0.23 3.79 0.15"}}, "run_times": ["a search for a fragment's poses with the learned potential PET-MAD (121 atoms): 461 s on 16 vCPUs (AMD EPYC).", "a search for a step's saddles with the learned potential PET-MAD (121 atoms): 1,498 s on 16 vCPUs (AMD EPYC).", "rev-vdW-DF2 search for a saddle and its ends in our DFT code, with the learned potential PET-MAD choosing the steps (121 atoms): 1,200 s on 16 vCPUs (Intel Xeon).", "rev-vdW-DF2 relaxation of a slab in our DFT code (108 atoms): 33 s on 16 vCPUs (AMD EPYC).", "rev-vdW-DF2 single point on a slab in our DFT code, with a search for lower electronic states, 3 runs (108 to 121 atoms): 26 to 356 s each on 16 vCPUs (AMD EPYC).", "r²SCAN+rVV10 single point on a slab in our DFT code, with a search for lower electronic states, 2 runs (108 to 121 atoms): 128 to 297 s each on 16 vCPUs (AMD EPYC, Intel Xeon).", "optB88-vdW single point on a slab in our DFT code, with a search for lower electronic states, 2 runs (108 to 121 atoms): 47 to 86 s each on 16 vCPUs (AMD EPYC).", "RPBE single point on a slab in our DFT code, with a search for lower electronic states, 2 runs (108 to 121 atoms): 45 to 49 s each on 16 vCPUs (AMD EPYC).", "searches for saddles and their ends with a learned potential, and not DFT (121 atoms): 16 s on one shared H100.", "rev-vdW-DF2 force constants of an adsorbate by finite differences in our DFT code, 3 runs (121 atoms): 425 to 1,079 s each on 16 vCPUs (AMD EPYC, Intel Xeon)."]}